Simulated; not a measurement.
{"formula": "Na3Li3Sc2F12", "space_group": "Ia-3d", "property": "phonon spectrum", "method": {"name": "harmonic phonons by finite displacements in r²SCAN", "program": "The DFT code for the forces and phonopy 4.13 for the interpolation, with our own scripts for the force constants and sums", "known_error": "In our tests of r²SCAN on insulators without moments, the highest optical frequency at Γ, without any longitudinal shift, was typically 1.3% from the measured one (91 crystals) and the entropy at 298 K 1.2% (62), with nine in ten within about 6 and 4%, but one soft polar mode was 30% too low."}, "notes": ["The force constants are from frozen waves at 2 distinct wavevectors, on a superlattice that is at least 12 Å across.", "The LO–TO splitting is from Born charges and ε∞ found by perturbation theory with r²SCAN.", "The optical frequencies at Γ are without the shift of the longitudinal modes.", "The sums over the modes are given whether or not the crystal survives to each temperature, and leave out anharmonicity and thermal expansion.", "An instability between the calculated wavevectors could be missed, as could a weak one to a uniform strain.", "The Debye temperature is that of a Debye spectrum with the same mean frequency, and can lie far from the usual one, which rests on the sound waves.", "The dispersion's lines are in the reciprocal axes of the conventional cell, and run from Γ up to the wave that doubles the primitive cell. A point with * is interpolated, which is least sure for the lowest branches, and can make a real mode imaginary. At ζ = 0 the longitudinal modes have their shift for that direction. Only the lowest and the highest modes are listed, and … stands for the rest.", "The remaining notes are on the crystal's structure and ground state.", "The gap of a halide in r²SCAN is typically 25 to 35% too narrow, by our tests."], "values": {"has_imaginary_modes": false, "highest_frequency_cm-1": 633, "optical_frequencies_at_gamma_cm-1": [65, 65, 65, 69, 74, 74, 74, 79, 79, 79, 96, 96, 96, 103, 103, 103, 103, 103, 106, 106, 106, 107, 107, 107, 112, 112, 122, 122, 122, 125, 125, 125, 130, 130, 130, 133, 133, 133, 134, 134, 134, 136, 136, 136, 136, 140, 140, 140, 140, 142, 142, 142, 144, 144, 148, 148, 148, 155, 155, 155, 155, 156, 156, 156, 159, 159, 163, 163, 163, 166, 168, 171, 171, 177, 177, 177, 177, 177, 177, 184, 184, 184, 187, 187, 188, 188, 188, 189, 189, 189, 195, 196, 196, 196, 199, 199, 199, 200, 200, 200, 209, 209, 209, 216, 216, 216, 229, 229, 229, 232, 232, 232, 232, 233, 233, 233, 234, 234, 234, 237, 238, 238, 238, 239, 239, 239, 247, 247, 247, 247, 247, 247, 252, 252, 258, 258, 258, 262, 272, 272, 272, 272, 272, 272, 277, 277, 289, 289, 309, 314, 321, 321, 321, 370, 370, 370, 380, 380, 380, 392, 392, 392, 395, 395, 395, 415, 415, 443, 443, 443, 444, 452, 452, 454, 454, 454, 459, 459, 459, 460, 460, 460, 463, 463, 466, 466, 466, 471, 471, 471, 473, 473, 473, 476, 476, 476, 481, 481, 481, 482, 482, 482, 482, 482, 482, 489, 489, 489, 507, 515, 515, 515, 515, 515, 515, 515, 521, 525, 525, 542, 542, 543, 543, 543, 563, 563, 563, 573, 573, 573, 574, 574, 595, 606, 608, 608, 608], "highest_longitudinal_frequency_at_gamma_cm-1": 633, "frequencies_at_zone_boundary_cm-1": {"H": [63, 63, 63, 63, 63, 63, 68, 68, 68, 68, 70, 70, 86, 86, 100, 100, 100, 100, 100, 100, 116, 116, 116, 116, 116, 116, 119, 119, 119, 119, 123, 123, 123, 123, 123, 123, 127, 127, 127, 127, 127, 127, 128, 128, 128, 128, 135, 135, 139, 139, 139, 139, 139, 139, 153, 153, 153, 153, 153, 153, 161, 161, 161, 161, 162, 162, 163, 163, 163, 163, 163, 163, 167, 167, 167, 167, 167, 167, 173, 173, 173, 173, 173, 173, 178, 178, 178, 178, 185, 185, 185, 185, 185, 185, 185, 185, 201, 201, 201, 201, 201, 201, 208, 208, 208, 208, 208, 208, 209, 209, 209, 209, 231, 231, 231, 231, 231, 231, 248, 248, 248, 248, 248, 248, 254, 254, 254, 254, 254, 254, 257, 257, 257, 257, 257, 257, 268, 268, 270, 270, 270, 270, 270, 270, 277, 277, 277, 277, 277, 277, 293, 293, 293, 293, 293, 293, 377, 377, 377, 377, 381, 381, 381, 381, 381, 381, 407, 407, 434, 434, 434, 434, 434, 434, 452, 452, 452, 452, 452, 452, 458, 458, 458, 458, 466, 466, 466, 466, 466, 466, 469, 469, 469, 469, 479, 479, 479, 479, 479, 479, 482, 482, 489, 489, 497, 497, 497, 497, 501, 501, 501, 501, 501, 501, 519, 519, 519, 519, 519, 519, 542, 542, 542, 542, 542, 542, 559, 559, 559, 559, 559, 559, 580, 580, 611, 611, 611, 611, 611, 611]}, "dispersion_cm-1": {"(ζ, 0, 0)": {"ζ = 0": [0, 0, 0, 65, 65, 66, 69, 74, 74, 74, 79, 79, 79, 96, 96, 96, 103, 103, 103, 103, 103, 106, 106, 106, 107, 107, 107, 112, 112, 122, 122, 122, 125, 125, "…", 574, 574, 595, 606, 608, 608, 608, 633], "ζ = 1/2*": [35, 35, 61, 69, 69, 71, 71, 74, 74, 74, 75, 82, 82, 85, 86, 86, 101, 101, 103, 105, 108, "…", 599, 608, 610, 611, 611, 626], "ζ = 1": [64, 64, 64, 64, 64, 64, 68, 68, 68, 68, 70, 70, 86, 86, 100, 100, 100, 100, 100, 100, 116, 116, 116, 116, 116, 116, 119, 119, 119, 119, 123, 123, 123, 123, 123, 123, 127, 127, 127, 127, 127, 127, 128, 128, 128, 128, 135, 135, 139, 139, 139, 139, 139, 139, 153, 153, 153, 153, 153, 153, 161, 161, 161, 161, 162, 162, "…", 519, 519, 519, 519, 519, 519, 543, 543, 543, 543, 543, 543, 559, 559, 559, 559, 559, 559, 580, 580, 611, 611, 611, 611, 611, 611]}, "(ζ, ζ, 0)": {"ζ = 0": [0, 0, 0, 65, 65, 66, 69, 74, 74, 74, 79, 79, 79, 96, 96, 96, 103, 103, 103, 103, 103, 106, 106, 106, 107, 107, 107, 112, 112, 122, 122, 122, 125, 125, "…", 574, 574, 595, 606, 608, 608, 608, 633], "ζ = 1/4*": [25, 30, 46, 63, 67, 71, 72, 73, 77, 79, 79, 79, 83, 85, 90, "…", 606, 607, 609, 613, 630], "ζ = 1/2*": [48, 48, 54, 54, 69, 69, 77, 77, 82, 82, 83, 83, 85, 85, 91, 91, 96, 96, 100, 100, 107, 107, 109, 109, 110, 110, 111, 111, 117, 117, "…", 561, 561, 573, 573, 601, 601, 609, 609, 622, 622]}, "(ζ, ζ, ζ)": {"ζ = 0": [0, 0, 0, 65, 65, 66, 69, 74, 74, 74, 79, 79, 79, 96, 96, 96, 103, 103, 103, 103, 103, 106, 106, 106, 107, 107, 107, 112, 112, 122, 122, 122, 125, 125, "…", 574, 574, 595, 606, 608, 608, 608, 633], "ζ = 1/2*": [60, 60, 60, 60, 71, 71, 71, 71, 79, 79, 79, 79, 91, 91, 91, 91, 100, 100, 100, 100, 104, 104, 104, 104, 111, 111, 111, 111, 113, 113, 113, 113, 123, 123, 123, 123, 128, 128, 128, 128, 132, 132, 132, 132, 135, 135, 135, 135, 140, 140, 140, 140, 145, 145, 145, 145, 153, 153, 153, 153, "…", 544, 544, 544, 544, 547, 547, 547, 547, 552, 552, 552, 552, 587, 587, 587, 587, 618, 618, 618, 618], "ζ = 1": [64, 64, 64, 64, 64, 64, 68, 68, 68, 68, 70, 70, 86, 86, 100, 100, 100, 100, 100, 100, 116, 116, 116, 116, 116, 116, 119, 119, 119, 119, 123, 123, 123, 123, 123, 123, 127, 127, 127, 127, 127, 127, 128, 128, 128, 128, 135, 135, 139, 139, 139, 139, 139, 139, 153, 153, 153, 153, 153, 153, 161, 161, 161, 161, 162, 162, "…", 519, 519, 519, 519, 519, 519, 543, 543, 543, 543, 543, 543, 559, 559, 559, 559, 559, 559, 580, 580, 611, 611, 611, 611, 611, 611]}}, "density_of_states": {"bin_width_cm-1": 40, "percent_of_modes": [0, 4, 9, 15, 14, 9, 11, 3, 0, 4, 4, 10, 7, 5, 2, 2]}, "mean_frequency_cm-1": 286, "mean_frequency_by_element_cm-1": {"Na": 163, "Li": 455, "Sc": 312, "F": 269}, "debye_temperature_of_the_mean_frequency_K": 548, "widest_gap_cm-1": 49, "branch_groups": [{"branches": 156, "range_cm-1": [0, 321], "kinetic_energy_percent": {"F": 65, "Na": 23}}, {"branches": 84, "range_cm-1": [370, 633], "kinetic_energy_percent": {"F": 50, "Li": 36, "Sc": 13}}], "zero_point_energy_meV_per_atom": 53.1, "vibrational_free_energy_meV_per_atom": {"50 K": 53, "100 K": 51, "200 K": 39, "298 K": 19, "600 K": -82, "1000 K": -273}, "vibrational_entropy_J_per_K_mol_atoms": {"50 K": 1.6, "100 K": 6.3, "200 K": 16.0, "298 K": 23.6, "600 K": 39.4, "1000 K": 51.7}, "isochoric_heat_capacity_J_per_K_mol_atoms": {"50 K": 3.8, "100 K": 10.2, "200 K": 17.5, "298 K": 20.8, "600 K": 23.7, "1000 K": 24.5}, "isochoric_specific_heat_at_298_K_J_per_g_K": 1.02, "mean_on_site_force_constant_N_per_m": {"Na": 41, "Li": 91, "Sc": 344, "F": 105}, "rms_displacement_along_one_axis_at_298_K_Å": {"Na": 0.134, "Li": 0.121, "Sc": 0.097, "F": 0.125}, "rms_displacement_along_one_axis_at_0_K_Å": {"Na": 0.071, "Li": 0.081, "Sc": 0.046, "F": 0.068}}, "structure": {"cell": {"a": 12.483}, "sites": [["Na", "24c", 0.125, 0, 0.25], ["Li", "24d", 0.375, 0, 0.25], ["Sc", "16a", 0, 0, 0], ["F", "96h", 0.0304, 0.0525, 0.6496]], "relaxed_in": "r²SCAN", "starting_structure": "a measured one from the Crystallography Open Database"}, "ground_state": {"method": "r²SCAN", "program": "dft", "energy_above_hull_meV_per_atom": 0, "magnetic_order": "none"}, "notes_on_the_results": {"notes": ["The zone's boundary is listed only where a wave doubles the cell. The softest mode there has 53% of its kinetic energy on F, 24% on Sc and 18% on Na."]}, "run_times": {"this_property": ["r²SCAN single point (80 atoms, 16 k-points): 71 s on 4 vCPUs (Intel Xeon).", "r²SCAN single point, 18 runs: from 35 s (80 atoms, 16 k-points) to 2.3 min (160 atoms, 2×2×2 k-mesh) on 16 vCPUs (Intel Xeon), summing to 21 min.", "r²SCAN DFPT permittivity and Born charges with their ground state (80 atoms, 3×3×3 k-mesh, further k-points of its own for the field's response): 29 s on 16 vCPUs (Intel Xeon).", "phonopy, phonon spectrum and thermal properties from given force constants (80 atoms): 10 s on 4 vCPUs (AMD EPYC).", "phonopy, phonon density of states from given force constants (80 atoms): 3 s on 4 vCPUs (AMD EPYC).", "phonopy, phonon dispersion from given force constants (80 atoms): 4 s on 4 vCPUs (AMD EPYC).", "Together these used 5.8 vCPU-hours."]}}